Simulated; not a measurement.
{"formula": "La5BiTe4", "space_group": "I4/mmm", "property": "optical response and colour of a metal", "method": {"name": "r²SCAN+rVV10", "program": "dft", "known_error": "In our tests on 21 metals, its reflectance near 633 nm missed the measured one by 4 percentage points in the median, but by 19 to 28 in copper, TiN and AuAl₂, and in an earlier test by 38 in VN."}, "notes": ["The spectrum is that of independent particles, without local fields or spin–orbit coupling. The free electrons' damping isn't calculated, but taken as 0.1 eV. The transitions between bands are smeared by 0.1 eV, and their lifetimes, which would smooth peaks and dips, are left out.", "A reflectance is a flat surface's at normal incidence, and the colour is that of its mirror reflection in daylight. They and ε are means over polarisations. The film is free-standing and has that mean ε, and the sunlight is AM1.5G. The sphere is far smaller than the wavelength, and a value for a range is a mean over photon energy. The dip is the lowest clear local minimum from 390 to 750 nm, and its place is only rough.", "r²SCAN+rVV10 misplaces the f levels of La, so the transitions from or to them are unreliable.", "The lowest plasmon is taken as the first energy at which ε₁ rises through zero with an ε₂ under 2, or under 5 if that zero is sharp. The strongest peak of energy loss can lie far higher. Over 8 eV ε₁ often grazes zero, so the plasmon can be many eV wide, and another zero could have counted. Its energy hasn't been tested against measurement."], "values": {"unscreened_plasma_energy_of_free_electrons_eV": 4.28, "least_unscreened_plasma_energy_over_polarisations_eV": 3.98, "polarisation_of_plasmon_and_onset": "across c", "lowest_plasmon_eV": 10.53, "interband_onset_eV": null, "reflectance_percent": {"450 nm": 22, "550 nm": 22, "633 nm": 24, "650 nm": 24}, "permittivity_at_633_nm": {"ε1": 2.9, "ε2": 5.1}, "dip_in_reflectance": {"wavelength_nm": 720, "reflectance_percent": 21}, "interband_ε2": {"0.5 eV": 10, "0.75 eV": 3.0, "1 eV": 2.0, "1.25 eV": 2.9, "1.5 eV": 3.2, "2 eV": 4.8, "3 eV": 4.5, "5 eV": 10}, "colour_CIELAB": {"L*": 54, "a*": 3, "b*": 0, "C*": 3}, "sunlight_absorbed_by_an_opaque_piece_percent": 58, "daylight_through_a_10_nm_film_percent": 63, "width_of_hyperbolic_range_eV": 0.0, "absorption_of_a_small_sphere_in_water_um2_per_um3": {"400 to 700 nm": 15, "700 to 1350 nm": 21}, "mean_interband_ε2_from_800_to_2500_nm": 3.4}, "structure": {"cell": {"a": 4.59, "c": 32.511}, "sites": [["La", "2a", 0, 0, 0], ["La", "4e", 0, 0, 0.2006], ["La", "4e", 0, 0, 0.3998], ["Bi", "2b", 0, 0, 0.5], ["Te", "4e", 0, 0, 0.1005], ["Te", "4e", 0, 0, 0.3]], "relaxed_in": "r²SCAN+rVV10", "starting_structure": "a calculated one from the Alexandria database"}, "ground_state": {"method": "r²SCAN+rVV10", "program": "dft", "energy_above_hull_meV_per_atom": 3, "magnetic_order": "none"}, "notes_on_the_results": {"notes": ["The free electrons' plasma energy is 4.28 eV (4.4 across c and 4.0 along c). The plasmon is given for light polarised across c, where the crystal conducts best. That polarisation's ε₁ first rises through zero at 1.53 eV, but with an ε₂ of 3.9 that is too damped to count as a plasmon. With such a loss a zero counts only if its width is under a fifth of its energy, and this one's width is 0.61 eV. The lowest zero that is sharp, or has little loss, is the plasmon at 10.53 eV.", "Up to 8 eV, the mean ε₂ of the transitions between bands has a local peak of 10 at 5.0 eV. For light polarised across c, the ε₂ of the transitions between bands is already over 1 at 0.3 eV, the lowest energy that is looked at, so no onset is given. A clear window, in which it stays under 1 just above the plasmon, is looked for only where the plasmon lies under 5 eV.", "At 633 nm, depending on the polarisation, it reflects 25% across c and 22% along c, a contrast of 3 points.", "Between 0.5 and 5 eV, a small sphere of it in water absorbs with its most prominent peak at 1.31 eV, where its cross-section for each volume is 35 μm² per μm³ and ε is −3.7 + 3.6i for the polarisation that absorbs most. The sphere's plasmon needs ε₁ near −3.5 and a small ε₂.", "From 5.59 eV to 5.76 eV, ε₁ is negative for one polarisation and positive for another, and that is the widest of several such stretches. But to count as hyperbolic it has to be larger in size than ε₂ in both, and no such range is 0.05 eV wide. Within that stretch it comes nearest at 5.67 eV, where ε is −0.52 + 7.1i across c and 0.53 + 6.9i along c."]}, "run_times": {"this_property": ["r²SCAN+rVV10 single point with independent-particle optics (10 atoms, 200 k-points, 151 empty bands, k·p interpolation between the k-points): 32 min on 16 vCPUs (AMD EPYC)."]}}